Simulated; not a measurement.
{"formula": "Ag3AuS2", "space_group": "R32", "property": "lattice thermal conductivity", "of": {"temperature_K": 300}, "method": {"name": "the phonons' Boltzmann equation by relaxation times, with three-phonon and isotope scattering, and wave-like tunnelling between branches, on forces from r²SCAN", "program": "The DFT code and phono3py 4.13, with our own scripts for the force constants", "known_error": "In our tests near 300 K, some in PBEsol, crystals that were too anharmonic for this method or had imaginary modes came out at 0.3 to 4 times the measured value."}, "notes": ["Ag and Au are ordered here on sites with like surroundings, over which a real sample may mix them at random. The conductivity is the ordered model's. Scattering by disorder is left out, so the disordered alloy's may be several times lower, above all where it mixes unlike masses.", "Wavevectors q are in the reciprocal axes of the conventional cell.", "The values leave out spin–orbit coupling.", "The remaining notes are on the crystal's structure and ground state.", "r²SCAN puts Cu's and Ag's filled d levels too high, so such a compound's gap is typically 0.6 to 1.1 eV too narrow, and can close."], "caution": "Some of these results are doubtful; see the notes after them.", "values": {"conductivity_W_per_m_K": null}, "structure": {"cell": {"a": 7.601, "c": 8.554}, "sites": [["Ag", "9d", 0.6073, 0, 0], ["Au", "3a", 0, 0, 0], ["S", "6c", 0, 0, 0.2686]], "relaxed_in": "r²SCAN", "starting_structure": "a calculated one from the Alexandria database"}, "ground_state": {"method": "r²SCAN", "program": "dft", "energy_above_hull_meV_per_atom": 21, "magnetic_order": "none"}, "notes_on_the_results": {"notes": ["The conductivity isn't settled, since the fitted force constants give imaginary phonons, among them one of 1i cm⁻¹ at q = (0, 1/2, 1) (in the Brillouin zone of R32), moving the atoms mostly perpendicular to c, with 78% of its kinetic energy on Ag and 18% on Au, which may be the fit's error or a real instability.", "With the imaginary modes simply left out, phono3py gives 0.46 W/(m K) at 300 K, as a mean over directions, with principal values from 0.43 to 0.50. That is by relaxation times and tunnelling, and without four-phonon scattering. It may be far off, and counts as no value. In our test in DFT, five real crystals with modes of up to 110i cm⁻¹ came out at 0.3 to 1.9 times their measured conductivities.", "Its harmonic spectrum, by frozen waves, leaves it unsettled whether any mode is imaginary. The lowest came out at 4i cm⁻¹ at q = (0, 1/2, 1).", "The remaining notes are on the crystal's structure and ground state.", "Another structure of this formula, one from the Materials Project in space group I4_132, lies 15 meV per atom below the crystal."]}, "run_times": {"this_property": ["Drawing of randomly displaced supercells: 2 s on 4 vCPUs (AMD EPYC).", "r²SCAN single point, 168 runs: from 15 s (18 atoms, 18 k-points) to 39 s (30 atoms, 12 k-points) on 4 vCPUs (AMD EPYC), summing to 75 min.", "r²SCAN single point, 22 runs (30 atoms): from 11 s (16 k-points) to 21 s (24 k-points) on 16 vCPUs (AMD EPYC), summing to 5.0 min.", "r²SCAN DFPT permittivity and Born charges with their ground state (6 atoms, 5×5×5 k-mesh, further k-points of its own for the field's response): 48 s on 4 vCPUs (AMD EPYC).", "phono3py, harmonic phonons, after a fit of force constants to given forces (6 atoms, 2,187 q-points): 21 s on 16 vCPUs (AMD EPYC).", "phono3py, phonon Boltzmann transport by relaxation times with three-phonon scattering, after a fit of force constants to given forces (6 atoms, 2,187 q-points): 2.8 min on 16 vCPUs (AMD EPYC).", "Together these used 7.2 vCPU-hours."]}}